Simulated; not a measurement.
{"formula": "Mg4P6N12S", "space_group": "I-43m", "property": "point defect", "of": {"defect": "As on S's site"}, "method": {"name": "HSE06 supercell at one k-point, with the atoms held where r²SCAN left them after a search in PBEsol, and corrected for its size", "program": "VASP 6.6.1, with our DFT code for the band gap and the permittivities, and pydefect 0.10.1 for the correction", "known_error": "Only two deep acceptors' levels were checked, which were 0.06 and 0.13 eV deeper than measured."}, "notes": ["The remaining notes are on the crystal's structure and ground state.", "The gap in r²SCAN is typically 20 to 30% too narrow, by our tests."], "caution": "Some of these results are doubtful; see the notes after them.", "values": {"host_band_gap_eV": 6.35, "stable_charges": [3, 1, 0, -1], "transition_levels": [{"charges": "+3/+1", "above_valence_band_eV": 0.36, "below_conduction_band_eV": 5.99}, {"charges": "+1/0", "above_valence_band_eV": 1.13, "below_conduction_band_eV": 5.22}, {"charges": "0/-1", "above_valence_band_eV": 2.39, "below_conduction_band_eV": 3.96}]}, "structure": {"cell": {"a": 8.285}, "sites": [["Mg", "8c", 0.1713, 0.1713, 0.1713], ["P", "12d", 0.25, 0.5, 0], ["N", "24g", 0.1428, 0.1428, 0.4173], ["S", "2a", 0, 0, 0]], "relaxed_in": "r²SCAN", "starting_structure": "a measured one from the Crystallography Open Database"}, "ground_state": {"method": "r²SCAN", "program": "our DFT code", "energy_above_hull_meV_per_atom": 0, "magnetic_order": "none"}, "notes_on_the_results": {"notes": ["Charges from +3 to −1 were calculated, in a supercell of 92 atoms whose images lie 11.7 Å apart. There, at one mean-value k-point, away from Γ, VASP relaxed 20 defect structures with PBEsol, and then, with r²SCAN, the best at each charge that the defect held. A relaxation stops, often at its first step in the second functional, once it is predicted to gain under 4 meV more in the first or 8 meV in the second, and that gain is counted. One that runs out of steps may have up to 50 meV left. The size correction (after Kumagai and Oba) uses a static permittivity of 7.4.", "VASP then ran HSE06 on five of the defect's structures and on the perfect cell, with the atoms held. Those are the states that were stable in r²SCAN or might become so, and the hybrid hasn't tested any other charge. The valence-band top is the perfect cell's highest level, moved by r²SCAN's step from its k-point to the true top, and the gap of 6.4 eV is HSE06's by our DFT code.", "As the Fermi level rises through the gap, the defect's charge goes from +3 to +1, then 0, then −1. (+3/+1) lies 0.36 eV above the valence-band top and 5.99 eV below the conduction-band bottom. It takes more than one electron at once (negative U), and there the charge +2 lies 0.58 eV higher. (+1/0) lies 1.13 eV above the valence-band top and 5.22 eV below the conduction-band bottom. (0/−1) lies 2.39 eV above the valence-band top and 3.96 eV below the conduction-band bottom.", "Counting from the valence-band top, the study from r²SCAN's energies, in the same gap, has (+3/+1) at 0.26 eV; (+1/0) at 1.14 eV; (0/−1) at 2.41 eV.", "At a charge of −1, it has 4 Mg at 2.45 Å, where S had 4 Mg at 2.46 Å. At a charge of 0, with one unpaired electron and 74% of the atoms' spin on one As, it has 4 Mg at 2.51 to 2.62 Å, where S had 4 Mg at 2.46 Å. At a charge of +1, with two unpaired electrons and 79% of the atoms' spin on one As, it has 4 Mg at 2.58 to 2.84 Å, where S had 4 Mg at 2.46 Å. At a charge of +3, it has 2 N at 2.07 Å, where S had 4 Mg at 2.46 Å (of which 4 Mg are now 2.86 to 5.16 Å away), and lies 2.3 Å off the site.", "Each charge's spin was chosen at a k-point that splits degenerate levels, and in PBEsol unless another came close there, so a higher one may be the true one. At a charge of +3 it has moved so far that it is really an interstitial beside a vacancy. Only the nearest neighbours are listed, so longer bonds may be left out.", "In the study in r²SCAN, the last hole at a charge of +3 is bound hardly more deeply, if at all, than one that traps itself in the perfect crystal, which gains 0.41 eV with its self-interaction avoided. So it may belong or pass to the host, and that charge may not be stable. HSE06 often makes so wide a gap too narrow, by a few tenths of an eV or, in the widest, by over 2 eV, so levels may lie further from one edge or both than is given, and one just inside the true gap may be missed."]}, "run_times": {"this_property": ["Our DFT code, r²SCAN single point (23 atoms, 32 k-points): 11 s on 4 vCPUs (AMD EPYC).", "Our DFT code, HSE06 single point with band energies (23 atoms, 3×3×3 k-mesh, bands at 2 k-points): 33 s on 16 vCPUs (AMD EPYC).", "Our DFT code, r²SCAN single point with band energies (23 atoms, 4×4×4 k-mesh, bands at 4 k-points): 13 s on 4 vCPUs (AMD EPYC).", "Our DFT code, r²SCAN DFPT Γ-point phonons, permittivity and Born charges with their ground state (23 atoms, 32 k-points, further k-points of its own for the field's response): 92 s on 16 vCPUs (Intel Xeon).", "pydefect, finite-size charge corrections, 25 runs: 2 to 4 s each on 4 vCPUs, summing to 65 s.", "Its runs, timed or not, include those on the perfect crystal, and the semilocal search for the defect's structures."]}}